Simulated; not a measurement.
{"fragment": "CCCH2CH2CO", "formula": "C5H4O", "face": "Ir(100)", "about": "Part of a network of reactions for the thermal atomic layer deposition of Ir on itself. The slab was cut from the crystal at rev-vdW-DF2's lattice (a = 3.859 Å), and is 7.7 Å thick, with its lowest 60% of atoms held. In rev-vdW-DF2 its surface energy is 22% above that of the lowest face that was tried, (111). In rev-vdW-DF2's tests of this slab with Cl, CO and an adatom, a finer k-mesh than the energies' moved an energy of adsorption by up to 0.009 eV (0.5%), a wider cell (where the site was the same) by 0.02 eV (0.9%), and more held layers by 0.06 eV (3.3%), where the percentages are of those energies' mean size. This face is as it was cut. A real clean Ir(100) takes on a denser, nearly hexagonal top layer, which many adsorbates undo, and which wasn't calculated.", "method": "Plane-wave PAW DFT. rev-vdW-DF2 made the structures and vibrations, from starts that learned potentials proposed, and r²SCAN+rVV10, optB88-vdW and RPBE are single points on those structures. optB88-vdW is close kin to rev-vdW-DF2, so their agreement shows little, and RPBE has no dispersion, so it binds large fragments too weakly. A star marks what is adsorbed. Each fragment is alone in its cell on a clean face, where a film that grows is crowded and rough. Energies are electronic, with no zero-point energy unless they say so. The slab is Ir80, with its lowest 48 atoms held, in a cell of 1.19 nm² by 25 Å, with a dipole correction. Its k-mesh is 2×2 shifted for structures and 3×3 shifted for energies, which are extrapolated from a Gaussian smearing of 0.2 eV. Each energy had a search for lower electronic states. rev-vdW-DF2's also tested for a magnet, and the other methods have spin only where it found one. Free molecules and solids were relaxed in rev-vdW-DF2 too, in cells and meshes of their own, and each method has one cutoff for them and the slab. Atoms count as bonded within 1.22 times the sum of their covalent radii plus 0.1 Å, and hollows of different stacking aren't told apart. Wavenumbers are with the slab held still, so by the reduced mass the stretch of a bond to one of its atoms is too low, by up to about half where that atom is much the lighter.", "search": "The learned potential PET-MAD relaxed 112 starts, which were made by docking it at random sites. It then tried 96 changes to the lowest. Another learned potential relaxed 144 more starts. DFT relaxed 5 of the proposed structures.", "known_errors": ["Against 9 binding energies of H, O and small molecules on Ru, Rh and Ir, derived from measurements, the mean absolute error was 0.33 eV (29% of the mean size) in rev-vdW-DF2, 0.49 (43%) in r²SCAN+rVV10, 0.33 (29%) in optB88-vdW and 0.29 (25%) in RPBE. In rev-vdW-DF2, all of them were too strong. RPBE's error is mostly that of NH₃ and two alkanes, which it binds too weakly or not at all. In rev-vdW-DF2, 7 differences between them of over 0.2 eV (0.61 on average) were 25% off, and 100% had the right sign. So rev-vdW-DF2 missed our pass mark (0.2 eV and 25%, with differences under 50% off and 85% right in sign). Trends between faces are barely tested. No measured case had a halogen, a precursor or a large ligand, or was on Mo or a compound.", "A random 75 early fragments were searched again, about three times as hard and from another seed. In rev-vdW-DF2 that found a state over 0.1 eV lower (3% of a mean formation energy) in 6 of them, by at most 0.8 eV. The larger ones among them had had about 50 to 65 starts on PET-MAD, where later ones have 112."], "first_starts_that_became_something_else_on_PET-MAD": {"cyclo[C(O)CCCH2CH2]*": 3, "cyclo[C(C)C(O)CH2CH2]*": 2, "CCCHCH2CO* + H*": 1, "CCCH2CHCO* + H*": 1}, "formation_energy_eV": {"reaction": "5 CH4(g) + H2O(g) → CCCH2CH2CO* + 9 H2(g)", "rev-vdW-DF2": 3.88, "r²SCAN+rVV10": 4.25, "optB88-vdW": 4.0, "RPBE": 6.0, "range": "2.12 eV, 47% of their mean size (0.37 eV without RPBE)", "signs": "agree"}, "in_rev-vdW-DF2": {"bonded": "C to 2 Ir (×3); O to 2 Ir", "bonds_to_the_slab_Å": {"C1–Ir(s)": [2.01, 2.02], "C2–Ir(s)": [2.09, 2.1], "C9–Ir(s)": [2.08, 2.1], "O10–Ir(s)": [2.13, 2.18]}, "own_bonds_Å": {"C1–C2": 1.41, "C2–C3": 1.51, "C3–C6": 1.54, "C6–C9": 1.53, "C9–O10": 1.4}, "bader_charge_e": -0.93, "bader_charges_e": {"C1": -0.3, "C2": -0.24, "C3": 0.07, "C6": 0.06, "C9": 0.27, "O10": -0.93}, "work_function_eV": {"clean": 5.81, "with_it": 5.12}, "d_band_centre_of_the_bonded_atoms_when_clean_eV": -2.02, "largest_move_of_a_slab_atom_Å": 0.11, "wavenumbers_cm-1": "150 164 203 270 298 354 365 396 413 491 543 560 580 763 852 889 952 987 1048 1145 1179 1268 1280 1313 1404 1412 2926 2943 2968 2991", "poses_and_their_eV_above_it_on_the_structures_mesh": [["C to 2 Ir (×3); O to 2 Ir", 0.0], ["C to 3 Ir; C to 2 Ir (×2); O to 2 Ir", 0.04], ["C to 2 Ir (×2); C to 1 Ir; O to 1 Ir", 0.11], ["C to 3 Ir; C to 2 Ir; C to 1 Ir; O to 1 Ir", 0.17]], "structure_Å": "C1 0.00 0.00 1.20; C2 0.02 1.36 1.59; C3 0.19 2.18 2.85; H4 -0.57 2.98 2.83; H5 0.00 1.56 3.74; C6 1.60 2.81 2.90; H7 2.31 2.09 3.35; H8 1.60 3.71 3.53; C9 2.15 3.12 1.52; O10 3.56 3.16 1.55; Ir(s) 1.38 -0.97 0.09; Ir(s) -1.35 -0.99 0.09; Ir(s) 1.44 1.77 0.10; Ir(s) -1.34 1.78 0.05; Ir(s) 1.42 4.46 0.08; Ir(s) 4.14 4.55 0.05; Ir(s) 4.14 1.70 0.04"}, "run_times": ["a search for a fragment's poses with the learned potential PET-MAD (90 atoms): 915 s on 16 vCPUs (Intel Xeon).", "relaxations with a learned potential, and not DFT (90 atoms): 19 s on one shared H100.", "rev-vdW-DF2 relaxation of a slab, 6 runs (80 to 90 atoms): 58 to 262 s each on 16 vCPUs (AMD EPYC, Intel Xeon).", "rev-vdW-DF2 single point on a slab, with a search for lower electronic states, 4 runs (80 to 90 atoms): 29 to 938 s each on 16 vCPUs (AMD EPYC, Intel Xeon).", "r²SCAN+rVV10 single point on a slab, with a search for lower electronic states, 2 runs (80 to 90 atoms): 193 to 276 s each on 16 vCPUs (AMD EPYC).", "optB88-vdW single point on a slab, with a search for lower electronic states, 2 runs (80 to 90 atoms): 49 to 69 s each on 16 vCPUs (AMD EPYC).", "RPBE single point on a slab, with a search for lower electronic states, 2 runs (80 to 90 atoms): 56 to 72 s each on 16 vCPUs (AMD EPYC, Intel Xeon).", "rev-vdW-DF2 force constants of an adsorbate by finite differences in the DFT code, 2 runs (90 atoms): 606 to 2,340 s each on 16 vCPUs (AMD EPYC, Intel Xeon)."]}